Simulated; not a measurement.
{"formula": "ScAlSe3", "space_group": "Pnma", "property": "band gap under pressure", "method": {"name": "r²SCAN+rVV10, from cells of slightly less and more volume with the shape and atoms relaxed, at 0 K", "program": "dft", "known_error": "In our tests of r²SCAN on nine mostly stiff crystals without moments, the gap's dE/d ln V was on average 1.0 eV from the measured one and its dE/dP 7 meV per GPa, though a soft crystal's error per GPa can be many times that."}, "notes": ["The remaining notes are on the crystal's structure and ground state.", "The gap in r²SCAN+rVV10 is typically 20 to 30% too narrow, by our tests."], "caution": "Some of these results are doubtful; see the notes after them.", "structure": {"cell": {"a": 10.479, "b": 3.844, "c": 12.777}, "sites": [["Sc", "4c", 0.1006, 0.25, 0.1159], ["Al", "4c", 0.2741, 0.25, 0.7989], ["Se", "4c", 0.0847, 0.25, 0.9016], ["Se", "4c", 0.0922, 0.25, 0.3306], ["Se", "4c", 0.2252, 0.25, 0.6172]], "relaxed_in": "r²SCAN+rVV10", "starting_structure": "a guess, made by putting other elements into another crystal's structure, and relaxing or resizing it with learned potentials"}, "values": {"gap_slope_with_pressure_meV_per_GPa": 5.0, "gap_slope_with_log_volume_eV": -0.17, "least_direct_gap_slope_with_log_volume_eV": 1.07, "hydrostatic_bulk_modulus_GPa": 34.4}, "ground_state": {"method": "r²SCAN+rVV10", "program": "dft", "energy_above_hull_meV_per_atom": 0, "band_gap_eV": 2.02, "magnetic_order": "none"}, "notes_on_the_results": {"notes": ["With 2% less and more volume (steps of 0.02 in ln V), and the shape and atoms relaxed, the pressure changes by +0.71 and −0.66 GPa, which is a bulk modulus of 34.4 GPa. Each 1% of volume changes a by 0.37%, b by 0.22% and c by 0.41%.", "The r²SCAN+rVV10 gap changes by +3 meV when squeezed and by −4 meV when stretched, so dE/d ln V is −0.17 eV and dE/dP is 5.0 meV per GPa.", "The least direct gap changes by −22 meV when squeezed and by +21 meV when stretched, so its dE/d ln V is 1.07 eV and its dE/dP is −31.2 meV per GPa.", "A slope of under 1 eV in the volume is within the method's error, so even its sign is unsure.", "The remaining notes are on the crystal's structure and ground state.", "An estimate puts this formula's other structure higher. It rests on a stored DFT result in the DFT code's r²SCAN, shifted by a fit to the scale of the DFT code's r²SCAN+rVV10. Only the shift depends on a structure that a learned potential relaxed."]}, "run_times": {"this_property": ["r²SCAN+rVV10 relaxation in a fixed cell, 8 runs (20 atoms, 84 k-points): from 10 s (1 step) to 33 s (6 steps) on 16 vCPUs, summing to 3.0 min.", "r²SCAN+rVV10 single point with band energies, 3 runs (20 atoms, 20 k-points): from 7 s (bands at 25 k-points) to 12 s (bands at 26 k-points) on 16 vCPUs (AMD EPYC), summing to 28 s.", "Together these used 56 vCPU-minutes."]}}